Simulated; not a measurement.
{"formula": "Bi2MgS4", "space_group": "Fd-3m", "property": "Bader charges", "method": {"name": "r²SCAN+rVV10, with Bader's analysis of the density", "program": "our DFT code", "known_error": "In our tests on over 100 crystals, our DFT code's and VASP's mean charges of an element differed by 0.01 e in the median, and by about 0.3 e at most, in perchlorates, where our DFT code's match a calculation with all the electrons."}, "notes": ["A Bader charge is not an oxidation state: in a salt it's usually smaller, and in an alloy it also counts how the atoms share the space.", "Our own script averages the atoms' charges, and gives any maximum of the density on a bond between two like atoms of a non-metal or metalloid to those atoms.", "The values leave out spin–orbit coupling.", "The remaining notes are on the crystal's structure and ground state.", "Without spin–orbit coupling, the gap in r²SCAN+rVV10 of a compound of Pb, Bi or Po can be far wider than the real one, as it is in PbTe and Bi₂Te₃.", "With spin–orbit coupling a gap in r²SCAN+rVV10 is usually too narrow, so it needn't be nearer the real one than the gap without."], "caution": "The crystal's structure or ground state is in some doubt; see the notes after the results.", "structure": {"origin_choice": 2, "cell": {"a": 11.312}, "sites": [["Bi", "16c", 0, 0, 0], ["Mg", "8b", 0.375, 0.375, 0.375], ["S", "32e", 0.2484, 0.2484, 0.2484]], "relaxed_in": "r²SCAN+rVV10", "starting_structure": "a calculated one, made by putting other elements into a structure from the Materials Project or the Crystallography Open Database and relaxing it with the learned potential PET-OMat"}, "values": {"mean_charges_e": {"Bi": 1.41, "Mg": 1.69, "S": -1.13}, "mean_basin_volumes_Å3": {"Bi": 21.3, "Mg": 6.8, "S": 32.9}}, "ground_state": {"method": "r²SCAN+rVV10", "program": "our DFT code", "energy_above_hull_meV_per_atom": 63, "magnetic_order": "none"}, "notes_on_the_results": {"notes": ["The remaining notes are on the crystal's structure and ground state.", "Another structure of this formula, one from OQMD in space group C2/m, lies 63 meV per atom below the crystal."]}, "run_times": {"this_property": ["Our DFT code, r²SCAN+rVV10 single point with Bader charges (14 atoms, 5×5×5 k-mesh): 23 s on 4 vCPUs (AMD EPYC)."]}}